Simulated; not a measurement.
{"material": "amorphous Hf₅₅Si₄₅ oxynitride with 8% N", "family": "amorphous high-κ oxides", "design": {"base": "Hf", "second": "Si", "second_percent": 45, "third": null, "third_percent": 0, "fourth": null, "fourth_percent": 0, "nitrogen": 8}, "nominal_atomic_percent": {"Hf": 18.82, "N": 5.26, "O": 60.53, "Si": 15.39}, "method": "The learned potential PET-MAD-S 1.6 cooled 6 melts of about 100 atoms (starting temperature 4300 to 4500 K) at 95 to 99 K/ps, with its pressure corrected to DFT's, to 45% of their starting temperature, and then to 300 K in a few ps. r²SCAN+rVV10 then relaxed each glass's atoms and volume at 0 K. Springs kept the hot anions from pairing. So fast a quench leaves more disorder than a real glass has, and the composition may really crystallise or unmix. VASP then calculated the cells in r²SCAN+rVV10 at one k-point, without spin. A cell counts as relaxed if no force is over 0.15 eV/Å. A learned potential proposes how the ions follow a strain or a field, and directions in which it slides are pinned. That can leave one cell's modulus a fifth too high. The moduli are Voigt's averages, an upper bound. Neighbours are counted within 1.32 times the cation's usual distance to its three nearest anions, and their means are over the cations. The mean bond length averages each kind of bond's median. The formation energy is from the elements' crystals and molecules, whose runs had their own cutoff and k-meshes, with no correction. The electrons' responses are plain r²SCAN's. The spectrum is of independent electrons on a finer mesh, with the empty bands raised by HSE06's shift. Tauc's line is fitted where α is 30,000 to 200,000 per cm, and no gap is given where it ends well below the cells' lowest transitions. The index is at 633 nm, from ε∞ in a finite field, with that spectrum's dispersion.", "check_against_measurements": {"summary": "Against measurements on dense films and bulk glasses of oxides and oxynitrides, this method's mean error, and its root-mean-square error in a change, were: density 1% low and 5% (45 cases); Young's modulus 18% low and 21% (29 cases); index 1% high and 3% (34 cases); dielectric constant κ 3% low and 37% (76 cases); Tauc gap 13% low and 23% (31 cases, and 1 with no value). Over amorphous materials of all sorts, they were 1% high and 2% for 50 bond lengths, and 1% high and 13% for 53 coordination numbers. No formation energy or thermal conductivity was compared.", "properties": {"density": {"bar": "met", "least_change_taken_as_resolved": "12%"}, "Young's modulus": {"bar": "missed, with an error in a change of 21% (23% among films), against a bar of 11% and 64% for predicting no change", "least_change_taken_as_resolved": "26%"}, "refractive index": {"bar": "missed, with an error in a change of 4.1% among films, against a bar of 3.5% and 19% for predicting no change", "least_change_taken_as_resolved": "7%"}, "dielectric constant κ": {"bar": "missed, with an error in a change of 37% (45% among films), against a bar of 15% and 90% for predicting no change", "least_change_taken_as_resolved": "57%"}, "Tauc gap": {"bar": "missed, with an error in a change of 23%, against a bar of 9% and 39% for predicting no change", "least_change_taken_as_resolved": "26%"}, "mean bond length": {"bar": "missed, with an error in a change of 2.7% among films, against a bar of 2% and 22% for predicting no change", "least_change_taken_as_resolved": "4%"}, "mean coordination number": {"bar": "missed, with an error in a change of 13% (15% among films), against a bar of 10% and 69% for predicting no change", "least_change_taken_as_resolved": "17%"}}}, "density_g_per_cm3": {"mean": 6.282, "standard_error": 0.081, "cells": 6}, "youngs_modulus_gpa": {"mean": 118.558, "standard_error": 3.03, "cells": 6}, "refractive_index": {"mean": 1.882, "standard_error": 0.014, "cells": 4}, "static_dielectric_constant": {"mean": 11.381, "standard_error": 0.495, "cells": 4}, "tauc_gap_ev": {"mean": 5.04, "standard_error": 0.189, "cells": 4}, "mean_coordination": {"mean": 5.131, "standard_error": 0.032, "cells": 6}, "mean_bond_length_angstrom": {"mean": 1.939, "standard_error": 0.005, "cells": 6}, "formation_energy_ev_per_atom": {"mean": -3.166, "standard_error": 0.015, "cells": 6}, "reuss_lower_bound_on_youngs_modulus_gpa": 109.758, "neighbours": {"Hf": {"N": {"number": 0.496, "median_distance_angstrom": 2.128}, "O": {"number": 5.513, "median_distance_angstrom": 2.1}}, "N": {"Hf": {"number": 1.75, "median_distance_angstrom": 2.128}, "Si": {"number": 1.5, "median_distance_angstrom": 1.705}}, "O": {"Hf": {"number": 1.712, "median_distance_angstrom": 2.1}, "Si": {"number": 0.907, "median_distance_angstrom": 1.636}}, "Si": {"N": {"number": 0.516, "median_distance_angstrom": 1.705}, "O": {"number": 3.548, "median_distance_angstrom": 1.636}}}, "spectrum": {"note": "Near and below the gap it includes the defect states that so fast a quench leaves.", "photon_energy_ev": [4.0, 4.5, 5.0, 5.5, 6.0, 6.5, 7.0, 7.5, 8.0], "epsilon_2": [0.002, 0.005, 0.027, 0.172, 0.417, 1.059, 1.882, 2.681, 3.398]}, "notes_on_the_results": {"remarks": ["HSE06's highest filled and lowest empty levels at Γ, which may be a defect's, lie 4.83, 5.22, 4.51, 3.96 eV apart in the cells. It puts the six levels on each side of the gap 1.05 eV further apart, on average, than r²SCAN does.", "Tauc's line is fitted to the cells' mean r²SCAN spectrum of independent electrons, raised by that much, where α is 30,000 to 200,000 cm⁻¹. α first reaches 10,000 cm⁻¹ at 5.25 eV and 100,000 cm⁻¹ at 6.30 eV.", "The cells' own indices are 1.855, 1.885, 1.919, 1.870, and those cells' mean density is 6.321 g/cm³."]}, "run_times": ["melt and quench on the learned potential PET-MAD-S 1.6 (with VASP's single points, to correct its pressure), 6 runs (97 to 105 atoms): 4,619 to 5,558 s each on 4 vCPUs (AMD EPYC).", "r²SCAN+rVV10 relaxation in VASP, 6 runs (97 to 105 atoms): 255 to 1,857 s each on 16 vCPUs (AMD EPYC, Intel Xeon).", "r²SCAN response to a field in VASP, 4 runs (97 to 105 atoms): 588 to 2,606 s each on 16 vCPUs (AMD EPYC, Intel Xeon).", "r²SCAN response to a field in VASP (again, by damped steps, as the Born charges had missed their sum rule) (102 atoms): 1,831 s on 16 vCPUs (Intel Xeon).", "r²SCAN+rVV10 force constants in VASP, 4 runs (97 to 105 atoms): 350 to 653 s each on 16 vCPUs (AMD EPYC).", "r²SCAN+rVV10 elastic constants in VASP, 6 runs (97 to 105 atoms): 592 to 1,677 s each on 16 vCPUs (AMD EPYC, Intel Xeon).", "HSE06 levels in VASP, 4 runs (97 to 105 atoms): 115 to 307 s each on 16 vCPUs (AMD EPYC, Intel Xeon).", "r²SCAN optical spectrum in VASP, 4 runs (97 to 105 atoms): 279 to 493 s each on 16 vCPUs (AMD EPYC)."]}